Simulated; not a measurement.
{"formula": "Tl3Ni2PaO6", "space_group": "C2/m", "property": "effective masses", "method": {"name": "r²SCAN+U without spin–orbit coupling or phonons, as the bare bands' conductivity masses, averaged over each edge's carriers at 300 K", "program": "The DFT code and BoltzTraP2 26.3.1", "known_error": "We have no test on magnets or on f bands, whose masses depend strongly on the functional and the U."}, "notes": ["A carrier's mass is the harmonic mean over directions.", "The distance to the next band is the least at one k-point, among the states within 0.1 eV of the edge.", "The moments are held in their order, which a real crystal may have lost at 300 K. Another order, even of nearly the same energy, can halve or double a heavy mass.", "These masses can depend strongly on the U, and with the same U two codes differed by a quarter in one of our tests. Real carriers in such a crystal may hop as small polarons, which are left out.", "In reality an actinide's 5f bands are much changed by spin–orbit coupling and by correlation, which are left out, so the figures for any edge that is made of them are only a rough guide.", "The remaining notes are on the crystal's structure and ground state.", "Few compounds of Pa have been made, so a missing competing phase is likelier than usual.", "In our tests on oxides of divalent Mn or Ni, the gap in r²SCAN with a U was mostly too narrow, by up to 1.8 eV.", "With spin–orbit coupling a gap in r²SCAN+U is usually too narrow, so it needn't be nearer the real one than the gap without.", "r²SCAN+U can choose the wrong magnetic order, or give one to a crystal that really has none."], "structure": {"cell": {"a": 5.601, "b": 9.71, "c": 6.75, "beta": 105.88}, "sites": [["Tl", "2a", 0, 0, 0], ["Tl", "4g", 0, 0.3289, 0], ["Ni", "4h", 0, 0.1665, 0.5], ["Pa", "2d", 0, 0.5, 0.5], ["O", "4i", 0.2169, 0, 0.6674], ["O", "8j", 0.2254, 0.3302, 0.6698]], "relaxed_in": "r²SCAN+U (U = 2.4 eV on Ni)", "starting_structure": "a calculated one from the Alexandria database"}, "values": {"electron_mass_mₑ": 0.46, "electron_masses_by_direction_mₑ": {"along a": 0.28, "along b": 0.36, "normal to the ab plane": 5.2}, "electron_density_of_states_mass_mₑ": 1.2, "effective_density_of_conduction_states_at_300_K_per_cm3": 3.4e+19, "distance_to_the_next_conduction_band_of_its_spin_eV": 0.18, "hole_mass_mₑ": 1.7, "hole_masses_by_direction_mₑ": {"normal to the ab plane": 1.3, "along b": 1.6, "along a": 2.6}, "hole_density_of_states_mass_mₑ": 2.8, "effective_density_of_valence_states_at_300_K_per_cm3": 1.2e+20, "distance_to_the_next_valence_band_of_its_spin_eV": 0.0}, "ground_state": {"method": "r²SCAN+U", "program": "dft", "energy_above_hull_meV_per_atom": 151, "magnetic_order": "antiferromagnetic"}, "notes_on_the_results": {"notes": ["The magnetic cell is twice as large as the crystal's primitive cell. That folds the bands, so the next band can be the same one, brought from another wavevector."]}, "run_times": {"this_property": ["r²SCAN+U single point with band energies, 6 runs (24 atoms, 120 k-points, spin-polarised): from 47 s (bands at 87 k-points) to 6.1 min (bands at 258 k-points) on 16 vCPUs, summing to 18 min.", "BoltzTraP2, band interpolation and Boltzmann transport (24 atoms, 14 bands, 658 irreducible k-points): 56 s on 4 vCPUs (AMD EPYC).", "Together these used 4.8 vCPU-hours."]}}